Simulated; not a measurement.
{"formula": "TiRhAs", "space_group": "P-62m", "property": "plasma frequency and Fermi velocity", "method": {"name": "r²SCAN", "program": "The DFT code and BoltzTraP2 26.3.1", "known_error": "In our tests on 28 metals, its plasma frequencies missed the measured ones by 13% in the median and were mostly too high, most of all in the magnets Fe and FeSn, at 1.7 and 2.6 times the measured."}, "notes": ["BoltzTraP2 interpolated the bands from 792 irreducible k-points. The sums over the Fermi surface are at 300 K, without spin–orbit coupling. The plasma frequency is Drude's, unscreened. All electrons are taken to have one mean free path λ, which isn't calculated. Correlations that make electrons heavier are left out."], "values": {"plasma_frequency_eV": 1.66, "rms_fermi_velocity_1e5_m_per_s": 1.97, "resistivity_times_mean_free_path_1e-16_ohm_m2": 37.1, "lowest_plasma_frequency_eV": 1.61, "highest_plasma_frequency_eV": 1.77, "resistivity_times_mean_free_path_along_best_axis_1e-16_ohm_m2": 32.8, "resistivity_times_mean_free_path_along_worst_axis_1e-16_ohm_m2": 39.7}, "structure": {"cell": {"a": 6.467, "c": 3.73}, "sites": [["Ti", "3f", 0.4106, 0, 0], ["Rh", "3g", 0.7401, 0, 0.5], ["As", "1a", 0, 0, 0], ["As", "2d", "1/3", "2/3", 0.5]], "relaxed_in": "r²SCAN", "starting_structure": "a calculated one from the Open Quantum Materials Database"}, "ground_state": {"method": "r²SCAN", "program": "dft", "energy_above_hull_meV_per_atom": 99, "magnetic_order": "none"}, "notes_on_the_results": {"notes": ["The plasma frequency is 1.61 eV in the ab plane and 1.77 along c, with a root mean square of 1.66. On their own k-mesh, these sums have 0.41 states per eV and atom at the Fermi level.", "The resistivity times λ is 39.7 × 10⁻¹⁶ Ω m² in the ab plane and 32.8 along c, with a harmonic mean of 37.1.", "The remaining notes are on the crystal's structure and ground state.", "The crystal lies 99 meV per atom above another structure of this formula, one from OQMD in space group F-43m.", "Another structure of this formula, a measured one (COD 1008991) in space group Pnma, lies 46 meV per atom below the crystal."]}, "run_times": {"this_property": ["r²SCAN single point with band energies, 2 runs (9 atoms, 396 k-points): 23 s (bands at 56 k-points) and 33 s (bands at 140 k-points) on 4 vCPUs (Intel Xeon).", "r²SCAN single point with band energies, 5 runs (9 atoms, 396 k-points): from 37 s (bands at 320 k-points) to 58 s (bands at 312 k-points) on 16 vCPUs (Intel Xeon), summing to 3.7 min.", "BoltzTraP2, band interpolation and Boltzmann transport, 4 runs (9 atoms, 7 bands): from 4 s (56 irreducible k-points) to 8 s (792 irreducible k-points) on 4 vCPUs (Intel Xeon), summing to 20 s.", "Together these used 65 vCPU-minutes."]}}